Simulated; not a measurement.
{"formula": "Mg2Pd3Ga2", "space_group": "C2/m", "property": "electric field gradients and quadrupole couplings", "method": {"name": "r²SCAN", "program": "our DFT code", "known_error": "In our tests on 74 crystals, 83 quadrupole couplings of various elements lay typically 10% from the measured ones, and within 25% four times in five, though small ones can be far off."}, "notes": ["The gradients are for atoms at rest. Vzz is the tensor's principal value of largest size. A coupling is the size of eQVzz/h, for the isotope's tabulated quadrupole moment Q (Stone, IAEA, INDC(NDS)-0833, 2021). A site's number counts its element's sites in the structure's order."], "caution": "Some of these results are doubtful; see the notes after them.", "structure": {"cell": {"a": 7.632, "b": 4.398, "c": 7.28, "beta": 110.15}, "sites": [["Mg", "4i", 0.3813, 0, 0.146], ["Pd", "2a", 0, 0, 0], ["Pd", "4i", 0.2492, 0, 0.7433], ["Ga", "4i", 0.1245, 0, 0.3789]], "relaxed_in": "r²SCAN", "starting_structure": "a calculated one from the Alexandria database"}, "values": {"sites": {"Mg": {"Vzz_1e21_V_per_m2": 1.53, "asymmetry": 0.01, "isotope": "25Mg", "quadrupole_coupling_size_MHz": 7.38, "highest_NQR_line_MHz": 2.21}, "Pd1": {"Vzz_1e21_V_per_m2": -2.22, "asymmetry": 0.0, "isotope": "105Pd", "quadrupole_coupling_size_MHz": 35.4, "highest_NQR_line_MHz": 10.6}, "Pd2": {"Vzz_1e21_V_per_m2": -1.29, "asymmetry": 0.06, "isotope": "105Pd", "quadrupole_coupling_size_MHz": 20.6, "highest_NQR_line_MHz": 6.18}, "Ga": {"Vzz_1e21_V_per_m2": -8.54, "asymmetry": 0.02, "Vzz_axis": "towards a neighbouring Pd", "isotope": "69Ga", "quadrupole_coupling_size_MHz": 35.3, "highest_NQR_line_MHz": 17.7}}}, "ground_state": {"method": "r²SCAN", "program": "our DFT code", "energy_above_hull_meV_per_atom": 21, "magnetic_order": "none"}, "notes_on_the_results": {"notes": ["By Löwdin's projections, Ga's p orbital along the axis of Vzz holds 0.95 electrons, and the two across it 0.73 each on average. These counts move charge from anions to cations, so they compare only between sites with like neighbours, and to about 0.03 electron. In our tests such counts followed large changes of a gradient, but not always those of about 10%.", "The gradient at Pd1 and Pd2 is what is left of large parts that cancel. In our repeats of gradients over 0.3 × 10²¹ V/m² that passed our other checks, our DFT code's and VASP's sizes differed by over a quarter at 3 of 36 sites of Pd and 12 of 55 of Pt.", "At Mg, Pd1 and Pd2, a coarser mesh of k-points may change the gradient by up to a quarter, or by 0.04 × 10²¹ V/m² where it is small.", "The remaining notes are on the crystal's structure and ground state.", "The crystal's structure is within 0.1 Å of space group R-3m."]}, "run_times": {"this_property": ["Our DFT code, r²SCAN single point with electric field gradients, 2 runs (7 atoms): 14 s (1,800 k-points) and 24 s (3,610 k-points) on 16 vCPUs (AMD EPYC).", "Our DFT code, r²SCAN single point (7 atoms, 726 k-points): 25 s on 4 vCPUs (AMD EPYC).", "Together these used 12 vCPU-minutes."]}}